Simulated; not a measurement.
{"material": "amorphous SiO₂/largely crystalline HfO₂ with an oxide layer of 75% Lu and 25% Gd", "family": "dipole layers between amorphous silica and largely crystalline hafnia", "design": {"dopant": "Lu", "codopant": "Gd", "share": 25}, "added_cations_1e14_per_cm2": {"Gd": 1.81, "Lu": 5.44}, "method": "Learned potentials made this structure. NEP89 quenched the two films, and PET-MAD relaxed them, and then, with every mass set to 25 u, melted the middle of the stack at 5000 K, held it at 3200 K for 4.5 ps, cooled it to 1400 K in 9 ps and then to 100 K, and relaxed it. r²SCAN in VASP at 420 eV (PAW, Γ point, dipole correction) then relaxed it for up to 12 steps, towards 0.12 eV/Å. Atoms tagged 0 stayed where the potentials put them, and those tagged 2 moved as one body. A threshold shift is the vacuum step of a blank, which is the same stack with a layer of HfO₂, less this stack's. The learned potential is poor for open 4f shells, so it melted Y in place of Gd, and only the DFT relaxation tells the two apart. There Gd is trivalent, with its 4f electrons held in the core, so their levels are left out of the gap. Our DFT code has no PAW file of Eu, Gd or Yb with 4f in the core, so VASP calculated these cells. The undoped ones are our DFT code's.", "check_against_measurements": "This method missed its check: for six elements, differences between mean shifts were 0.32 V off, where 0.25 was allowed and predicting no change gives 0.44. That supports a large change's direction, and not its size. The other quantities are unchecked. Measured with Gd alone, in other stacks: about −0.35 V from a cap of unknown dose, though +0.11 V without the gate's silicon overlayer (Caraveo-Frescas et al., Applied Physics Letters, 2012). No measured shift was compared for Lu.", "limits": "There is no silicon channel, gate metal or fixed charge, and the layer was put at the interface by hand. The potentials have no explicit long-range electrostatics. PET-MAD's energies favour large dipoles more than r²SCAN's do, so it probably exaggerates differences between layers. The slab's free faces can set its gap. The melt's height is fixed by an assumed volume for each oxide, which the added thickness mostly repeats.", "note": "This is one small glass. Its step scatters from glass to glass by 0.6 to 1.2 V, depending on the layer, so only the mean of many is a prediction. A state's shares are of its weight inside VASP's PAW spheres, and another division would give other shares.", "zero_of_the_shifts": "The blank only adds HfO₂ to HfO₂, which should shift nothing, yet its vacuum step lies 0.26 ± 0.05 V from that of the stack with no layer, for an unknown cause. So the zero of these shifts is unsure by about that much, and those from the blank were mostly more negative than the measured ones.", "threshold_shift_of_all_cells_V": {"mean": -0.373, "standard_error": 0.072, "cells": 128, "mean_from_the_stack_with_no_layer": -0.108}, "r2SCAN": {"vacuum_step_hafnia_less_silica_eV": -1.245, "slab_gap_eV": 4.492, "highest_filled_state_shares": {"O": 0.94, "Si": 0.0, "Hf": 0.02, "Lu": 0.02, "Gd": 0.02}, "lowest_empty_state_shares": {"O": 0.14, "Si": 0.0, "Hf": 0.86, "Lu": 0.0, "Gd": 0.0}, "threshold_shift_V": -0.124, "largest_force_left_eV_per_angstrom": 0.459, "dopants": {"Gd": {"effective_coordination_number": 4.99, "oxygen_bond_angstrom": 2.248, "share_of_its_oxygens_on_Si": 0.4, "share_of_its_oxygens_on_Hf": 0.7}, "Lu": {"effective_coordination_number": 5.55, "oxygen_bond_angstrom": 2.177, "share_of_its_oxygens_on_Si": 0.25, "share_of_its_oxygens_on_Hf": 0.75}}, "Si_O_Si_bridges": 43, "oxygens_on_one_Si": 10, "O_O_bonds": 0}, "structure_from_the_learned_potentials": {"cell_angstrom": [10.5, 10.5, 29.0], "elements": "O O Si O O O O Si Si O O Si O O O Si O O Si Si Si O O Si O O O Si O O Si Si O O O O O Si Si O O O Si Si O O Si O O Si O O O O O O O O O Si O Si Si O O O O Si Si O O Si Hf O O O Hf Hf O O O Hf O Hf O Hf Hf O O Hf Hf O O O O Hf O O O O Hf Hf O Hf Hf O O O O O O O O O Hf Hf Hf Hf O O O O O Hf O O Hf O O O O Hf O O O Hf Hf O O O Hf O O O O O Lu Lu O Lu O Gd Lu O Gd O O Lu O O Lu O O O", "tags": "10001011101011000110110111110011001110110101000100010101111001010000100011221212111121222222212221121212211211221112122212211111111212221122122111111111111111111111", "positions_angstrom": [[8.135, 10.054, 10.332], [0.514, 7.755, 8.09], [7.578, 5.099, 6.128], [5.448, 2.96, 7.482], [4.68, 6.305, 14.275], [6.96, 9.418, 5.911], [9.474, 7.805, 12.441], [1.697, 2.418, 11.49], [2.698, 0.487, 9.599], [1.35, 4.02, 5.544], [0.107, 10.165, 11.041], [0.034, 3.964, 6.528], [1.553, 1.567, 10.085], [2.226, 10.267, 13.497], [3.249, 5.728, 5.774], [6.077, 6.374, 8.382], [7.47, 6.648, 5.554], [9.921, 6.333, 9.964], [9.474, 0.466, 10.287], [3.808, 7.034, 6.538], [7.775, 2.665, 11.162], [1.018, 6.385, 12.01], [5.039, 7.69, 5.709], [6.082, 9.788, 12.439], [7.635, 5.28, 14.485], [5.739, 9.787, 10.814], [6.597, 1.666, 10.632], [5.925, 4.68, 10.522], [6.71, 7.757, 7.815], [0.316, 5.029, 7.72], [6.723, 0.195, 9.889], [3.277, 0.374, 12.438], [4.504, 6.445, 7.912], [2.979, 3.756, 7.615], [5.241, 3.73, 17.479], [3.157, 1.979, 12.13], [9.141, 5.199, 12.245], [4.164, 3.02, 8.439], [9.919, 6.494, 11.622], [4.494, 3.741, 13.948], [4.05, 3.232, 5.291], [1.973, 6.032, 9.589], [5.555, 2.891, 5.876], [8.577, 4.4, 13.535], [9.461, 0.794, 8.722], [3.743, 1.508, 8.848], [9.966, 0.881, 7.193], [3.162, 10.214, 10.962], [0.534, 10.145, 6.88], [2.902, 4.169, 6.024], [2.411, 9.718, 8.619], [6.073, 6.183, 9.951], [6.595, 4.036, 5.364], [7.385, 3.99, 10.333], [0.008, 2.388, 6.916], [2.76, 8.625, 15.739], [5.792, 4.902, 12.113], [1.623, 3.954, 11.078], [3.399, 5.573, 12.043], [0.559, 6.25, 8.731], [9.084, 4.483, 5.962], [4.544, 5.137, 13.122], [1.488, 8.949, 7.534], [4.698, 3.885, 9.76], [8.576, 0.774, 6.382], [6.12, 1.372, 5.701], [6.996, 5.216, 7.663], [7.029, 0.372, 6.637], [2.063, 5.501, 11.146], [2.605, 8.134, 6.648], [6.599, 0.377, 8.261], [6.583, 7.89, 6.191], [0.317, 2.076, 14.642], [2.95, 7.248, 18.029], [6.346, 5.34, 23.701], [1.427, 0.092, 21.895], [4.017, 0.118, 19.424], [2.538, 8.839, 22.177], [9.967, 0.222, 14.463], [9.204, 3.591, 21.696], [6.124, 8.33, 13.032], [3.708, 6.99, 16.004], [0.71, 2.062, 12.694], [8.849, 0.107, 16.199], [3.904, 1.842, 23.665], [1.277, 8.786, 18.481], [10.452, 0.089, 23.282], [3.957, 0.093, 21.701], [9.152, 1.842, 23.656], [2.541, 1.842, 22.185], [7.788, 5.34, 22.173], [9.151, 5.345, 23.652], [6.347, 8.835, 23.701], [10.147, 9.814, 17.683], [1.095, 1.84, 23.709], [5.202, 0.087, 23.286], [3.954, 3.589, 21.701], [0.006, 8.919, 19.988], [5.026, 10.466, 17.561], [6.673, 3.588, 21.894], [4.132, 7.094, 19.666], [5.201, 7.087, 23.279], [7.919, 7.064, 18.048], [5.202, 3.588, 23.286], [7.79, 1.839, 22.178], [8.328, 5.29, 19.944], [10.481, 1.591, 19.511], [1.424, 3.59, 21.895], [2.753, 5.317, 20.007], [7.946, 8.849, 19.98], [9.202, 7.089, 21.69], [6.674, 0.089, 21.891], [5.59, 7.116, 16.747], [5.267, 1.83, 19.328], [6.268, 1.835, 17.419], [10.449, 3.59, 23.284], [9.158, 0.037, 19.562], [2.538, 5.342, 22.179], [1.094, 5.343, 23.703], [9.206, 0.094, 21.694], [5.289, 5.437, 19.514], [3.952, 7.088, 21.695], [6.347, 1.836, 23.705], [4.115, 3.513, 19.506], [8.045, 1.736, 20.16], [5.193, 8.763, 19.517], [1.188, 2.013, 18.004], [2.746, 3.384, 17.989], [2.824, 1.843, 20.036], [0.297, 6.971, 18.361], [0.194, 3.871, 18.418], [10.449, 7.09, 23.276], [7.729, 0.306, 18.012], [1.421, 7.09, 21.884], [3.904, 8.838, 23.651], [7.788, 8.839, 22.171], [9.099, 3.348, 19.536], [7.728, 3.324, 18.072], [6.672, 7.089, 21.884], [1.096, 8.837, 23.701], [9.18, 7.22, 19.561], [9.153, 8.841, 23.646], [3.902, 5.343, 23.656], [10.233, 1.749, 16.634], [7.71, 8.991, 15.882], [7.2, 0.292, 13.005], [6.794, 5.253, 18.054], [0.225, 9.451, 12.912], [4.751, 0.17, 13.146], [1.661, 5.357, 18.124], [9.188, 1.963, 10.929], [6.884, 7.298, 14.673], [6.658, 8.833, 17.9], [9.727, 3.687, 14.414], [3.362, 0.144, 15.835], [7.483, 1.567, 15.715], [2.701, 8.91, 20.018], [6.229, 1.879, 13.994], [4.929, 1.74, 15.741], [2.107, 2.057, 15.673], [3.704, 3.53, 15.921], [2.581, 5.372, 16.143], [7.706, 3.098, 12.793], [2.363, 0.162, 17.97]]}, "structure_after_r2SCAN": {"cell_angstrom": [10.5, 10.5, 29.0], "elements": "O O Si O O O O Si Si O O Si O O O Si O O Si Si Si O O Si O O O Si O O Si Si O O O O O Si Si O O O Si Si O O Si O O Si O O O O O O O O O Si O Si Si O O O O Si Si O O Si Hf O O O Hf Hf O O O Hf O Hf O Hf Hf O O Hf Hf O O O O Hf O O O O Hf Hf O Hf Hf O O O O O O O O O Hf Hf Hf Hf O O O O O Hf O O Hf O O O O Hf O O O Hf Hf O O O Hf O O O O O Lu Lu O Lu O Gd Lu O Gd O O Lu O O Lu O O O", "tags": "10001011101011000110110111110011001110110101000100010101111001010000100011221212111121222222212221121212211211221112122212211111111212221122122111111111111111111111", "positions_angstrom": [[8.074, 9.899, 10.23], [0.514, 7.755, 8.09], [7.578, 5.099, 6.128], [5.448, 2.96, 7.482], [4.421, 5.859, 14.13], [6.96, 9.418, 5.911], [9.174, 7.475, 12.351], [1.45, 2.342, 11.385], [2.656, 0.506, 9.536], [1.35, 4.02, 5.544], [0.021, 9.956, 11.009], [0.034, 3.964, 6.528], [1.429, 1.504, 9.966], [1.997, 10.114, 13.305], [3.249, 5.728, 5.774], [6.077, 6.374, 8.382], [7.47, 6.648, 5.554], [9.884, 6.181, 9.936], [9.414, 0.302, 10.247], [3.808, 7.034, 6.538], [7.668, 2.476, 11.124], [0.917, 6.314, 11.991], [5.039, 7.69, 5.709], [5.801, 9.482, 12.279], [7.55, 4.937, 14.426], [5.629, 9.556, 10.632], [6.464, 1.479, 10.668], [5.944, 4.612, 10.478], [6.71, 7.757, 7.815], [0.316, 5.029, 7.72], [6.648, 0.043, 9.854], [3.064, 0.301, 12.318], [4.504, 6.445, 7.912], [2.979, 3.756, 7.615], [4.751, 3.142, 17.164], [2.909, 1.91, 12.053], [9.18, 4.829, 12.255], [4.164, 3.02, 8.439], [9.783, 6.201, 11.592], [4.433, 3.309, 13.737], [4.05, 3.232, 5.291], [1.949, 6.015, 9.592], [5.555, 2.891, 5.876], [8.506, 4.034, 13.528], [9.461, 0.794, 8.722], [3.743, 1.508, 8.848], [9.966, 0.881, 7.193], [3.089, 10.173, 10.851], [0.534, 10.145, 6.88], [2.902, 4.169, 6.024], [2.411, 9.718, 8.619], [6.134, 6.125, 9.947], [6.595, 4.036, 5.364], [7.35, 3.821, 10.289], [0.008, 2.388, 6.916], [2.235, 8.023, 15.125], [5.754, 4.793, 12.068], [1.304, 3.88, 10.959], [3.26, 5.187, 11.931], [0.559, 6.25, 8.731], [9.084, 4.483, 5.962], [4.408, 4.73, 12.971], [1.488, 8.949, 7.534], [4.68, 3.87, 9.748], [8.576, 0.774, 6.382], [6.12, 1.372, 5.701], [6.996, 5.216, 7.663], [7.029, 0.372, 6.637], [1.917, 5.367, 11.093], [2.605, 8.134, 6.648], [6.599, 0.377, 8.261], [6.583, 7.89, 6.191], [0.012, 1.503, 14.442], [2.322, 6.659, 17.571], [5.706, 4.651, 23.211], [0.787, -0.597, 21.405], [3.45, -0.558, 18.996], [1.898, 8.15, 21.686], [9.728, -0.369, 14.183], [8.564, 2.901, 21.206], [5.578, 8.028, 12.855], [3.174, 6.445, 15.661], [0.477, 1.926, 12.563], [8.401, -0.45, 15.803], [3.263, 1.153, 23.175], [0.684, 8.115, 18.07], [9.811, -0.6, 22.792], [3.317, -0.596, 21.211], [8.512, 1.153, 23.166], [1.901, 1.153, 21.695], [7.148, 4.65, 21.683], [8.51, 4.656, 23.162], [5.707, 8.146, 23.211], [9.584, 9.124, 17.263], [0.454, 1.151, 23.219], [4.562, -0.603, 22.796], [3.314, 2.9, 21.211], [-0.584, 8.24, 19.565], [4.541, 9.823, 17.196], [6.033, 2.898, 21.404], [3.53, 6.463, 19.195], [4.561, 6.398, 22.789], [7.402, 6.449, 17.564], [4.562, 2.899, 22.796], [7.149, 1.15, 21.688], [7.733, 4.634, 19.473], [9.9, 0.921, 19.116], [0.784, 2.901, 21.405], [2.161, 4.692, 19.519], [7.357, 8.183, 19.51], [8.561, 6.4, 21.2], [6.034, -0.601, 21.401], [4.964, 6.592, 16.605], [4.645, 1.193, 18.925], [5.816, 1.229, 17.112], [9.809, 2.901, 22.794], [8.605, -0.626, 19.121], [1.898, 4.652, 21.689], [0.453, 4.653, 23.213], [8.565, -0.596, 21.204], [4.72, 4.81, 19.126], [3.312, 6.398, 21.205], [5.706, 1.147, 23.215], [3.599, 2.942, 19.077], [7.446, 1.077, 19.686], [4.589, 8.128, 19.13], [0.766, 1.385, 17.756], [2.263, 2.822, 17.575], [2.169, 1.18, 19.539], [-0.258, 6.295, 17.934], [-0.265, 3.218, 18.122], [9.809, 6.4, 22.786], [7.226, -0.309, 17.603], [0.78, 6.401, 21.394], [3.264, 8.149, 23.161], [7.148, 8.15, 21.681], [8.563, 2.668, 19.098], [7.219, 2.731, 17.647], [6.032, 6.4, 21.394], [0.455, 8.148, 23.211], [8.616, 6.556, 19.093], [8.513, 8.151, 23.156], [3.262, 4.653, 23.166], [9.828, 1.094, 16.358], [7.163, 8.511, 15.573], [6.972, -0.121, 12.906], [6.284, 4.656, 17.679], [0.171, 8.923, 12.751], [4.535, -0.009, 12.953], [1.108, 4.714, 17.614], [9.073, 1.769, 10.913], [6.495, 6.839, 14.385], [6.132, 8.238, 17.566], [9.569, 3.24, 14.437], [2.96, -0.449, 15.482], [7.133, 1.091, 15.454], [2.102, 8.218, 19.582], [5.99, 1.525, 13.78], [4.574, 1.203, 15.433], [1.746, 1.488, 15.441], [3.308, 2.955, 15.576], [2.15, 4.765, 15.68], [7.56, 2.829, 12.748], [1.844, -0.546, 17.562]]}, "run_times": ["melt and quench of 2 cells with the learned potential PET-MAD, 64 runs (164 atoms): 4,223 to 5,994 s each on 4 vCPUs (AMD EPYC).", "r²SCAN relaxation in VASP, 128 runs (164 atoms): 2,207 to 19,687 s each on 16 vCPUs (AMD EPYC, Intel Xeon).", "HSE06 single point in VASP, 4 runs (164 atoms): 1,446 to 2,193 s each on 16 vCPUs (AMD EPYC)."]}